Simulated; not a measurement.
{"formula": "K2CuNbS4", "space_group": "Fddd", "property": "relaxed structure and ground state", "method": {"name": "optB86b-vdW", "program": "VASP 6.6.1", "in_general": "The crystal is relaxed with density functional theory in VASP, a plane-wave PAW code, using optB86b-vdW, a nonlocal van der Waals functional, with spin. DFT starts from a learned potential's guess (PET-MAD or PET-OMat) where that lies near the starting structure, and from the starting structure too where the guess goes far. A few collinear magnetic orders are tried wherever a moment survives, and the relaxation keeps the starting symmetry unless such an order lowers it. All this is at 0 K, for perfectly ordered crystals, without zero-point energy, spin–orbit coupling or a Hubbard U. VASP gives the energies, forces and stresses, and our own optimiser moves the atoms and the cell, with the stress corrected for the finite cutoff."}, "structure": {"origin_choice": 2, "cell": {"a": 5.537, "b": 12.941, "c": 22.841}, "sites": [["K", "16g", 0.125, 0.125, 0.4459], ["Cu", "8a", 0.125, 0.125, 0.125], ["Nb", "8b", 0.125, 0.125, 0.625], ["S", "32h", 0.1185, 0.2724, 0.9317]], "relaxed_in": "optB86b-vdW", "starting_structure": "a measured one from the Crystallography Open Database", "before_relaxation": {"space_group": "Fddd", "origin_choice": 2, "cell": {"a": 5.585, "b": 13.132, "c": 23.126}, "sites": [["K", "16g", 0.125, 0.125, 0.4465], ["Cu", "8a", 0.125, 0.125, 0.125], ["Nb", "8b", 0.125, 0.125, 0.625], ["S", "32h", 0.1139, 0.274, 0.931]]}}, "values": {"volume_Å3_per_atom": 25.57, "density_g_per_cm3": 2.95, "formation_energy_eV_per_atom": -1.117, "band_gap_eV": 1.97, "least_direct_gap_eV": 2.17, "magnetic_order": "none"}, "measured": ["Measured at an unlisted temperature: a = 5.585 Å, b = 13.132 Å and c = 23.126 Å (Zeitschrift für Kristallographie 211, 931, 1996; COD 8103944). The relaxed volume is 3.5% smaller. In the measured cell, the relaxed fractional coordinates put every atom within 0.04 Å of its measured place."], "notes_on_the_results": {"notes": ["Relaxed K₂CuNbS₄: space group Fddd, 16 atoms in the primitive cell, 25.57 Å³ per atom, 2.95 g/cm³", "Neighbours: K has 8 S at 3.35 to 3.48 Å. Cu has 4 S at 2.34 Å and 2 Nb at 2.77 Å [CuS₄ tetrahedron, angles 105 to 113°]. Nb has 4 S at 2.29 Å and 2 Cu at 2.77 Å [NbS₄ tetrahedron]. S has 1 Nb at 2.29 Å, 1 Cu at 2.34 Å (Nb–S–Cu 73°) and 4 K at 3.35 to 3.48 Å. The shortest K–Cu distance is 3.87 Å and K–Nb 3.87 Å.", "Formation energy: −1.117 eV per atom, from bcc K (space group Im-3m), fcc Cu (space group Fm-3m), bcc Nb (space group Im-3m) and orthorhombic S₈ (space group Fddd).", "Magnetism: no moments survive from a start with parallel spins.", "Band gap (optB86b-vdW): 1.97 eV, indirect, from a point near k = (0.47, 0, 0) to a point near k = (0, 0, 0.67). The least direct gap is 2.17 eV, at a point near k = (0.47, 0, 0). Here k is in the reciprocal axes of the conventional cell."]}, "run_times": {"this_calculation": ["VASP, optB86b-vdW single point, 2 runs (16 atoms): 81 s (81 k-points) and 2.0 min (15 k-points, spin-polarised, light settings) on 32 vCPUs (AMD EPYC).", "The learned potential PET-OMat, finite-difference Hessian to precondition DFT's relaxation (16 atoms): 10 s on 4 vCPUs (AMD EPYC).", "VASP, optB86b-vdW relaxation (16 atoms, 15 k-points, 4 steps): 2.7 min on 32 vCPUs (Intel Xeon).", "VASP, optB86b-vdW single point with band energies (16 atoms, 20 k-points, bands at 85 k-points): 2.9 min on 32 vCPUs (AMD EPYC).", "Together these used 4.7 vCPU-hours."]}}